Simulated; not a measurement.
{"formula": "Tl5Nb2S4Br9", "space_group": "Immm", "property": "band gap under pressure", "method": {"name": "r²SCAN+rVV10, from cells of slightly less and more volume with the shape and atoms relaxed, at 0 K", "program": "dft", "known_error": "In our tests of r²SCAN on nine mostly stiff crystals without moments, the gap's dE/d ln V was on average 1.0 eV from the measured one and its dE/dP 7 meV per GPa, though a soft crystal's error per GPa can be many times that."}, "notes": ["The slopes leave out spin–orbit coupling, which can change them.", "The remaining notes are on the crystal's structure and ground state.", "The gap in r²SCAN+rVV10 is typically 20 to 30% too narrow, by our tests."], "values": {"gap_slope_with_pressure_meV_per_GPa": -81.2, "gap_slope_with_log_volume_eV": 1.93, "least_direct_gap_slope_with_log_volume_eV": 1.93, "hydrostatic_bulk_modulus_GPa": 23.8}, "structure": {"cell": {"a": 7.139, "b": 10.101, "c": 15.888}, "sites": [["Tl", "2a", 0, 0, 0], ["Tl", "8l", 0, 0.282, 0.3364], ["Nb", "4j", 0.5, 0, 0.4098], ["S", "8n", 0.2496, 0.4003, 0], ["Br", "2b", 0, 0.5, 0.5], ["Br", "8l", 0, 0.2342, 0.1353], ["Br", "8m", 0.2494, 0, 0.2839]], "relaxed_in": "r²SCAN+rVV10", "starting_structure": "a calculated one from the Materials Project"}, "ground_state": {"method": "r²SCAN+rVV10", "program": "dft", "energy_above_hull_meV_per_atom": 4, "band_gap_eV": 1.87, "band_gap_with_spin_orbit_eV": 1.86, "magnetic_order": "none"}, "notes_on_the_results": {"notes": ["With 2% less and more volume (steps of 0.02 in ln V), and the shape and atoms relaxed, the pressure changes by +0.51 and −0.45 GPa, which is a bulk modulus of 23.8 GPa. Each 1% of volume changes a by 0.38%, b by 0.34% and c by 0.28%.", "The r²SCAN+rVV10 gap changes by −40 meV when squeezed and by +37 meV when stretched, so dE/d ln V is 1.93 eV and dE/dP is −81.2 meV per GPa.", "The gap stays direct, so the least direct gap has nearly the same slope."]}, "run_times": {"this_property": ["r²SCAN+rVV10 relaxation in a fixed cell, 8 runs (20 atoms, 72 k-points): from 8 s (1 step) to 23 s (5 steps) on 16 vCPUs (AMD EPYC), summing to 2.2 min.", "r²SCAN+rVV10 single point with band energies, 3 runs (20 atoms, 24 k-points): from 6 s to 10 s (both of those: bands at 24 k-points) on 16 vCPUs (AMD EPYC), summing to 25 s.", "Together these used 42 vCPU-minutes."]}}